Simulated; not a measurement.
{"formula": "LuVO4", "space_group": "I4_1/amd", "property": "the gap and the moments in a hybrid functional", "method": {"name": "a hybrid functional, starting from the crystal as relaxed in r²SCAN", "program": "dft", "settings": {"hybrid": "r2SCANh"}, "run_in": "r²SCANh", "as_run": ["The DFT code calculated the crystal as relaxed in r²SCAN, with no atom moved, in r²SCANh, which has 10% exact exchange at every range, with the rest of exchange and correlation from r²SCAN."], "in_general": "Bands and any moments are made self-consistent in the hybrid from the ground state's magnetic order, with atoms held and without spin–orbit coupling. The less a crystal screens, the more exact exchange it needs. In our tests against 125 nonmagnetic solids' measured gaps, HSE06 was mostly nearer where PBE0 gave under 5 eV, which averaged 0.5 too wide. PBE0 was nearer above. Beyond 6.5 eV both fell short. The DFT code gives the levels and the moments, and our own scripts find the band edges among them."}, "notes": ["The DFT code calculated the crystal as relaxed in r²SCAN, with no atom moved, in r²SCANh, which has 10% exact exchange at every range, with the rest of exchange and correlation from r²SCAN."], "structure": {"origin_choice": 2, "cell": {"a": 7.016, "c": 6.215}, "sites": [["Lu", "4a", 0, 0.75, 0.125], ["V", "4b", 0, 0.25, 0.375], ["O", "16h", 0, 0.0631, 0.1996]], "relaxed_in": "r²SCAN", "starting_structure": "a measured one from the Crystallography Open Database"}, "values": {"band_gap_by_r²SCANh_in_eV": 4.19}, "notes_on_the_results": {"notes": ["Band gap (r²SCANh): 4.19 eV, direct, at Γ. r²SCAN's own gap is 3.32 eV, and direct."]}, "run_times": {"this_calculation": ["r²SCANh single point (12 atoms, 32 k-points): 5 s on 16 vCPUs (AMD EPYC)."]}}